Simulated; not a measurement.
{"formula": "InGeO3", "space_group": "P-31m", "property": "phonon spectrum", "method": {"name": "harmonic phonons by finite displacements in r²SCAN", "program": "The DFT code for the forces and phonopy 4.13 for the interpolation, with our own scripts for the force constants and sums", "known_error": "In our tests of r²SCAN on insulators without moments, the highest optical frequency at Γ, without any longitudinal shift, was typically 1.3% from the measured one (91 crystals) and the entropy at 298 K 1.2% (62), with nine in ten within about 6 and 4%, but one soft polar mode was 30% too low."}, "notes": ["The force constants are from frozen waves at 4 distinct wavevectors, on a superlattice that is at least 10 Å across.", "The LO–TO splitting is from Born charges and ε∞ found by perturbation theory with r²SCAN.", "The sums over the modes are given whether or not the crystal survives to each temperature, and leave out anharmonicity and thermal expansion.", "An instability between the calculated wavevectors could be missed, as could a weak one to a uniform strain.", "The Debye temperature is that of a Debye spectrum with the same mean frequency, and can lie far from the usual one, which rests on the sound waves.", "The dispersion's lines are in the reciprocal axes of the conventional cell, and run from Γ up to the wave that doubles the primitive cell. A point with * is interpolated, which is least sure for the lowest branches, and can make a real mode imaginary. At ζ = 0 the longitudinal modes have their shift for that direction.", "The remaining notes are on the crystal's structure and ground state.", "The gap of an oxide of Zn, Cd, In or tetravalent Sn in r²SCAN is often half the real one."], "values": {"has_imaginary_modes": false, "highest_frequency_cm-1": 773, "optical_frequencies_at_gamma_cm-1": [82, 164, 164, 192, 192, 196, 222, 222, 297, 297, 298, 306, 306, 318, 406, 412, 431, 431, 448, 448, 465, 631, 631, 659, 678, 678, 772], "frequencies_at_zone_boundary_cm-1": {"A": [46, 46, 87, 103, 155, 155, 183, 183, 205, 224, 224, 286, 286, 320, 325, 325, 377, 406, 408, 430, 430, 449, 449, 464, 634, 634, 677, 677, 758, 765], "L": [55, 99, 114, 133, 136, 149, 165, 172, 196, 228, 246, 282, 283, 313, 329, 342, 347, 355, 382, 404, 461, 467, 470, 472, 648, 652, 657, 703, 744, 763], "M": [82, 86, 114, 128, 130, 169, 173, 174, 191, 200, 223, 263, 296, 317, 329, 338, 338, 346, 404, 406, 457, 459, 471, 475, 643, 646, 688, 689, 754, 767]}, "dispersion_cm-1": {"(ζ, 0, 0)": {"ζ = 0": [0, 0, 0, 82, 164, 164, 192, 192, 196, 222, 245, 297, 298, 305, 306, 306, 318, 406, 412, 431, 431, 448, 465, 478, 631, 659, 678, 678, 761, 772], "ζ = 1/4*": [44, 64, 87, 111, 165, 166, 169, 173, 188, 225, 233, 271, 296, 305, 324, 328, 328, 374, 409, 418, 445, 461, 464, 476, 635, 653, 683, 684, 758, 770], "ζ = 1/2": [82, 86, 114, 128, 130, 169, 173, 174, 191, 200, 223, 263, 296, 317, 329, 338, 338, 346, 404, 406, 457, 459, 471, 475, 643, 646, 688, 689, 754, 767]}, "(ζ, ζ, 0)": {"ζ = 0": [0, 0, 0, 82, 164, 164, 192, 192, 196, 222, 245, 297, 298, 305, 306, 306, 318, 406, 412, 431, 431, 448, 465, 478, 631, 659, 678, 678, 761, 772], "ζ = 1/3*": [86, 92, 92, 129, 129, 159, 171, 171, 209, 216, 216, 251, 312, 312, 331, 333, 337, 337, 406, 407, 451, 451, 479, 479, 644, 644, 675, 730, 730, 767], "ζ = 1/2": [82, 86, 114, 128, 130, 169, 173, 174, 191, 200, 223, 263, 296, 317, 329, 338, 338, 346, 404, 406, 457, 459, 471, 475, 643, 646, 688, 689, 754, 767]}, "(0, 0, ζ)": {"ζ = 0": [0, 0, 0, 82, 164, 164, 192, 192, 222, 222, 223, 297, 297, 306, 306, 318, 370, 406, 412, 431, 431, 448, 448, 465, 631, 631, 678, 678, 749, 772], "ζ = 1/4*": [32, 32, 69, 85, 160, 160, 187, 187, 216, 224, 224, 290, 290, 318, 318, 319, 373, 407, 409, 430, 430, 448, 448, 464, 633, 633, 678, 678, 752, 769], "ζ = 1/2": [46, 46, 87, 103, 155, 155, 183, 183, 205, 224, 224, 286, 286, 320, 325, 325, 377, 406, 408, 430, 430, 449, 449, 464, 634, 634, 677, 677, 758, 765]}}, "density_of_states": {"bin_width_cm-1": 40, "percent_of_modes": [0, 4, 7, 7, 12, 6, 4, 8, 12, 3, 6, 13, 0, 0, 0, 2, 8, 4, 4, 3]}, "mean_frequency_cm-1": 358, "mean_frequency_by_element_cm-1": {"In": 174, "Ge": 272, "O": 448}, "debye_temperature_of_the_mean_frequency_K": 687, "widest_gap_cm-1": 150, "branch_groups": [{"branches": 24, "range_cm-1": [0, 481], "kinetic_energy_percent": {"O": 53, "In": 25, "Ge": 22}}, {"branches": 6, "range_cm-1": [631, 773], "kinetic_energy_percent": {"O": 89, "Ge": 11}}], "zero_point_energy_meV_per_atom": 66.6, "vibrational_free_energy_meV_per_atom": {"50 K": 66, "100 K": 65, "200 K": 56, "298 K": 39, "600 K": -48, "1000 K": -219}, "vibrational_entropy_J_per_K_mol_atoms": {"50 K": 1.4, "100 K": 4.9, "200 K": 12.9, "298 K": 19.7, "600 K": 34.7, "1000 K": 46.8}, "isochoric_heat_capacity_J_per_K_mol_atoms": {"50 K": 2.9, "100 K": 7.9, "200 K": 15.2, "298 K": 19.0, "600 K": 23.1, "1000 K": 24.2}, "isochoric_specific_heat_at_298_K_J_per_g_K": 0.404, "mean_on_site_force_constant_N_per_m": {"In": 282, "Ge": 439, "O": 222}, "rms_displacement_along_one_axis_at_298_K_Å": {"In": 0.075, "Ge": 0.066, "O": 0.084}, "rms_displacement_along_one_axis_at_0_K_Å": {"In": 0.034, "Ge": 0.035, "O": 0.055}, "rms_displacement_by_axis_at_298_K_Å": {"In": {"c": 0.094, "perpendicular to c": 0.064}, "Ge": {"c": 0.064, "perpendicular to c": 0.067}, "O": {"c": 0.095, "perpendicular to c": 0.078}}}, "structure": {"cell": {"a": 5.316, "c": 5.959}, "sites": [["In", "2c", "1/3", "2/3", 0], ["Ge", "2e", 0, 0, 0.2967], ["O", "6k", 0.317, 0, 0.1973]], "relaxed_in": "r²SCAN", "starting_structure": "a calculated one from the Alexandria database"}, "ground_state": {"method": "r²SCAN", "program": "dft", "energy_above_hull_meV_per_atom": 82, "magnetic_order": "none"}, "notes_on_the_results": {"notes": ["The optical frequencies at Γ are without the shift of the longitudinal modes, which takes none above the highest.", "The zone's boundary is listed only where a wave doubles the cell. The softest mode there has 53% of its kinetic energy on In, 26% on Ge and 21% on O, and moves the atoms mostly perpendicular to c."]}, "run_times": {"this_property": ["r²SCAN single point, 9 runs (10 atoms, 192 k-points): 11 to 26 s each on 4 vCPUs (AMD EPYC), summing to 3.5 min.", "r²SCAN single point, 22 runs (20 atoms, 96 k-points): 14 to 19 s each on 16 vCPUs (AMD EPYC), summing to 6.1 min.", "r²SCAN DFPT permittivity and Born charges with their ground state (10 atoms, 5×5×5 k-mesh, further k-points of its own for the field's response): 20 s on 16 vCPUs (AMD EPYC).", "phonopy, phonon spectrum and thermal properties from given force constants (10 atoms): 3 s on 4 vCPUs (AMD EPYC).", "phonopy, phonon density of states from given force constants (10 atoms): 2 s on 4 vCPUs (AMD EPYC).", "phonopy, phonon dispersion from given force constants (10 atoms): 2 s on 4 vCPUs (AMD EPYC).", "Together these used 1.9 vCPU-hours."]}}